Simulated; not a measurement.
{"formula": "Cs4NpF10", "space_group": "I4/m", "property": "Mössbauer parameters", "of": {"nucleus": "237Np"}, "method": {"name": "r²SCAN", "program": "dft", "known_error": "In our tests its isomer shifts missed 6 measured ones by 6 mm/s on average, of a range of 92."}, "notes": ["The parameters are for atoms at rest. They are calculated with harder PAW data than usual. Velocities are for the γ ray of 59.54 keV. They are calculated without the U, on the structure and in the magnetic order that r²SCAN+U gave. The coupling is eQVzz, for the ground level's tabulated quadrupole moment Q of +3886 mb (Stone, IAEA, INDC(NDS)-0833, 2021).", "The isomer shift is against NpAl₂, from the density at the nucleus by a straight line that is fitted to the measured shifts of 6 sites. So few sites, of which only one is in a metal, make the known error itself unsure. The one of Np(VI) was missed by 16 mm/s when it was left out of the fit. We haven't compared this nucleus's calculated couplings with measured ones.", "Spin–orbit coupling is left out, which can move the gradients at and beside Np. In our tests it moved some heavy elements' by next to nothing, and Bi's in Bi₂Se₃ by over half.", "The gradients are those of the magnetic state, whose order, uneven filling of the orbitals or slight distortion can give a site a gradient or an asymmetry that the structure's symmetry forbids.", "The remaining notes are on the crystal's structure and ground state.", "The ground state's moments on neptunium are the spins alone, without the orbital moments that spin–orbit coupling brings. The real moments on neptunium, and their order, may be quite different, or they may vanish.", "r²SCAN+U can choose the wrong magnetic order, or give one to a crystal that really has none."], "caution": "The crystal's structure or ground state is in some doubt; see the notes after the results.", "structure": {"cell": {"a": 10.209, "c": 6.766}, "sites": [["Cs", "8h", 0.1952, 0.4068, 0], ["Np", "2a", 0, 0, 0], ["F", "4d", 0, 0.5, 0.25], ["F", "16i", 0.0824, 0.1484, 0.1811]], "relaxed_in": "r²SCAN+U (U = 1 eV on Np)", "starting_structure": "a calculated one from the Alexandria database"}, "values": {"sites": {"Np": {"isomer_shift_mm_per_s": -57, "quadrupole_coupling_mm_per_s": null}}}, "ground_state": {"method": "r²SCAN+U", "program": "dft", "energy_above_hull_meV_per_atom": 0, "magnetic_order": "ferromagnetic", "kind_of_order_is_decided_in_this_method": false}, "notes_on_the_results": {"notes": ["At Np the calculation gives a quadrupole coupling eQVzz of +7.84 mm/s, from Vzz = +4.01 along c and η = 0, with Vzz in 10²¹ V/m².", "No quadrupole coupling is given as a value, since the f shell may be partly filled, and this calculation can't be relied on for which of its orbitals are filled.", "No hyperfine field is given, since at Np it usually comes mostly from the 5f electrons' orbital moment, which needs spin–orbit coupling.", "The remaining notes are on the crystal's structure and ground state.", "The magnetic order is undecided, since the lowest states are too close to rank with confidence.", "The electrons with a U may settle in several states, and this is the lowest that a search found in this cell."]}, "run_times": {"this_property": ["r²SCAN single point (15 atoms, 32 k-points, spin-polarised): 44 s on 4 vCPUs (Intel Xeon).", "r²SCAN single point (15 atoms, 108 k-points, spin-polarised): 22 s on 16 vCPUs (Intel Xeon).", "r²SCAN single point with electric field gradients (15 atoms, 108 k-points, spin-polarised, 800 eV cutoff): 25 s on 16 vCPUs (AMD EPYC).", "Together these used 15 vCPU-minutes."]}}